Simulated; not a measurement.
{"material": "V₂Ga₅ on AlGaAs₂(110)", "family": "metallic compounds on III–V and II–VI semiconductors", "design": {"semiconductor": "AlGaAs2", "face": "(110)", "contact": "V2Ga5"}, "name": "V₂Ga₅ on AlGaAs₂(110)", "semiconductor": "AlGaAs2", "semiconductor_face": "(110)", "contact": "V2Ga5", "contact_structure": "relaxed from COD 9008112", "contact_space_group": "P4/mbm", "spin": "none, so any magnetic order is left out", "terminating_element": null, "segregated_element": null, "method": "Periodic cells of alternating semiconductor and contact, each with two interfaces and its own orientation of the contact, which takes the strain. The learned potential PET-MAD chose each cell's endings and arrangement. Our DFT code then relaxed all but the semiconductor's middle in r²SCAN (PAW, 480 eV). A barrier joins r²SCAN's Fermi level to the bulk's HSE06 band edges through the electrostatic potential in that middle, with spin–orbit coupling in the valence edge. It and the interface energy are means of the cell's two interfaces. The interface energy is against the bulk semiconductor and the strained contact, whose strain energy is the learned potential's, at the chemical potentials given, which are in the middle of any range that is left free, and against the pure element for any added atoms. That with no reservoir has each cell at the potentials that favour it least, of those that the two crystals allow with the difference between the two mixed elements held as given. A relaxation has settled once its forces are under 0.12 eV/Å and the next step promises under 0.03 eV, or once they are under 0.35 eV/Å and two steps have gained under 0.03 eV.", "check_against_measurements": {"summary": "This method failed its comparison with measurements on such contacts. Against 47 published barriers of cleanly laid contacts on III–V crystals, nearly all pure metals and two on an antimony-covered face, it was 0.30 eV off (root mean square), and 0.19 eV too low on average. The difference between two contacts on one crystal was 0.22 eV off, which is worse than the 0.17 eV of predicting none, though the difference between two semiconductors under one metal did beat that. These compounds, the ordered alloys and interface energies are unchecked. So these values are this method's, and aren't known to be a real contact's.", "properties": {}}, "notes": ["arsenic's chemical potential is against its layers as r²SCAN relaxed them, which lie much further apart than in grey arsenic", "every interface is clean and at 0 K; the search lets the outer 3 to 4 Å of each crystal mix, which for a reactive metal can take up most or all of the contact, as that may be only 11 Å thick", "the search is short and can miss the lowest arrangement, and the barriers have no image lowering or band bending", "the k-mesh is shifted to leave out the zone's centre, so states at a band's very edge aren't sampled; a negative barrier means that the Fermi level lies in the band, and its size is rough", "VASP supplied the band edges' small steps from the k-mesh to the true extrema, and the spin–orbit shift", "the two mixed elements' chemical potentials differ as the energies of formation of AlAs and GaAs do, or as nearly as the contact allows", "AlGaAs₂ is an ordered crystal, which stands for the alloy with equal parts", "a parent compound's calculated gap is 0.2 to 0.4 eV too narrow, so this crystal's is probably narrower than the real alloy's"], "electron_barrier_eV": 0.96, "hole_barrier_eV": 0.78, "hse06_band_gap_eV": 1.74, "interface_energy_J_per_m2": 1.13, "interface_energy_with_no_reservoir_J_per_m2": 1.21, "values_are": "means over the cells", "cells_without_a_result": 0, "barrier_standard_error_eV": 0.13, "barrier_standard_error_is": "from these cells' scatter", "chemical_potentials_against_the_elements_eV": {"Al": -0.53, "Ga": -0.19, "As": -0.71, "V": -0.47}, "cells": [{"contact_face": "(100)", "contact_strains_percent": [1.6, -5.3], "area_angstrom2": 113.8, "formula": "Al35As75Ga153V40", "electron_barrier_eV": 1.09, "hole_barrier_eV": 0.65, "interface_energy_J_per_m2": 1.21, "k_mesh": [4, 2, 1], "largest_force_eV_per_angstrom": 0.088, "relaxation_settled": true, "thickest_mixed_layer_angstrom": 0.0, "contact_atoms": 153, "contact_atoms_over_3.6_angstrom_from_the_semiconductors": 131, "structure_from_the_learned_potential": {"lattice_angstrom": [[-8.029, 5.667, 0.0], [-4.015, -11.333, 0.0], [-0.703, 1.327, 51.511]], "species": ["Ga", "Ga", "Ga", "Ga", "Ga", "Ga", "Ga", "Ga", "Ga", "Ga", "V", "V", "V", "V", "V", "Ga", "Ga", "Ga", "Ga", "Ga", "Ga", "Ga", "Ga", "Ga", "Ga", "Ga", "Ga", "Ga", "Ga", "Ga", "Ga", "Ga", "As", "As", "Ga", "Ga", "As", "As", "Ga", "As", "Ga", "Al", "As", "Al", "As", "As", "Al", "Al", "Al", "As", "As", "As", "As", "As", "As", "As", "Ga", "Ga", "Ga", "Ga", "Ga", "Al", "Al", "Al", "Al", "Al", "As", "As", "As", "As", "As", "Ga", "As", "Ga", "As", "Ga", "As", "Ga", "As", "Ga", "As", "Al", "Al", "Al", "Al", "Al", "As", "As", "As", "As", "As", "Ga", "As", "Ga", "As", "Ga", "As", "Ga", "As", "Ga", "As", "Al", "Al", "Al", "Al", "Al", "As", "As", "As", "As", "As", "Ga", "As", "Ga", "As", "Ga", "As", "Ga", "As", "Ga", "As", "Al", "Al", "Al", "Al", "Al", "As", "As", "As", "As", "As", "Ga", "As", "Ga", "As", "Ga", "As", "Ga", "As", "Ga", "As", "As", "As", "As", "As", "As", "Al", "Al", "Al", "Al", "Al", "Ga", "Ga", "Ga", "As", "Ga", "Ga", "As", "As", "As", "As", "As", "As", "As", "Al", "Al", "Al", "Al", "Al", "As", "As", "Ga", "Ga", "As", "As", "As", "As", "Ga", "As", "Ga", "Ga", "Ga", "Ga", "Ga", "Ga", "Ga", "Ga", "Ga", "Ga", "Ga", "Ga", "Ga", "Ga", "V", "V", "V", "V", "Ga", "V", "Ga", "Ga", "Ga", "Ga", "Ga", "Ga", "Ga", "Ga", "Ga", "V", "V", "V", "V", "V", "Ga", "Ga", "Ga", "Ga", "Ga", "Ga", "Ga", "Ga", "Ga", "Ga", "Ga", "Ga", "Ga", "Ga", "Ga", "V", "V", "V", "V", "V", "Ga", "Ga", "Ga", "Ga", "Ga", "Ga", "Ga", "Ga", "Ga", "Ga", "V", "V", "V", "V", "V", "Ga", "Ga", "Ga", "Ga", "Ga", "Ga", "Ga", "Ga", "Ga", "Ga", "Ga", "Ga", "Ga", "Ga", "Ga", "V", "V", "V", "V", "V", "Ga", "Ga", "Ga", "Ga", "Ga", "Ga", "Ga", "Ga", "Ga", "Ga", "V", "V", "V", "V", "V", "Ga", "Ga", "Ga", "Ga", "Ga", "Ga", "Ga", "Ga", "Ga", "Ga", "Ga", "Ga", "Ga", "Ga", "Ga", "V", "V", "V", "V", "V"], "cartesian_positions_angstrom": [[-5.929, 3.954, -19.552], [-7.529, -6.254, -19.384], [-8.313, 2.81, -19.393], [-2.687, -4.034, -19.299], [-5.138, -5.107, -19.305], [-3.511, -9.114, -19.184], [-9.156, -2.258, -18.975], [-4.341, -0.032, -18.828], [-1.94, 1.108, -18.834], [-6.738, -1.164, -18.811], [-7.898, 5.345, -18.703], [-9.536, -4.866, -18.558], [-2.268, -1.544, -18.499], [-4.675, -2.636, -18.489], [-7.169, -3.778, -18.456], [-4.302, -7.096, -17.675], [-5.07, 2.179, -17.605], [-7.587, 0.912, -17.573], [-6.743, -8.017, -17.538], [-10.044, -0.285, -17.451], [-10.142, -6.684, -16.904], [-11.658, -4.236, -16.697], [-7.697, -5.739, -16.615], [-1.941, -3.511, -16.512], [-9.14, -3.367, -16.441], [-3.902, -1.345, -16.36], [-0.726, -1.141, -16.353], [-5.867, -3.337, -16.268], [-7.86, -1.256, -16.151], [-6.878, 2.572, -15.836], [-4.88, -7.962, -15.403], [-4.01, 0.074, -14.309], [-10.011, -4.236, -14.141], [-2.103, -4.427, -14.15], [-0.119, 0.004, -14.15], [-7.969, -5.64, -14.112], [-2.015, 1.605, -14.039], [-5.922, -4.247, -14.005], [-4.115, -5.929, -14.021], [-6.07, 1.398, -13.908], [-8.012, -0.088, -13.945], [-2.048, -2.864, -12.172], [-3.964, -1.315, -12.178], [-10.052, -2.859, -12.061], [-8.062, 4.238, -12.125], [-8.018, -7.067, -12.093], [-5.928, -2.771, -12.048], [-6.027, 2.88, -11.993], [-6.028, -8.494, -11.947], [-8.023, -1.493, -11.98], [-4.009, -7.118, -11.898], [-1.999, -4.212, -10.084], [-10.051, -4.279, -10.063], [-5.99, -4.222, -10.054], [-6.014, 1.422, -10.022], [-2.011, 1.401, -9.99], [-8.011, -5.644, -10.073], [-4.008, -0.012, -10.067], [-8.049, 5.626, -10.068], [-8.034, 0.008, -10.023], [-3.988, -5.644, -9.966], [-10.037, -2.854, -8.044], [-2.004, -2.835, -8.041], [-6.025, -2.833, -8.031], [-6.01, 2.833, -8.023], [-6.025, -8.494, -8.012], [-8.022, -7.075, -8.052], [-4.017, -1.429, -8.044], [-8.023, 4.234, -8.034], [-8.038, -1.427, -8.025], [-4.007, -7.1, -8.001], [-8.029, -5.667, -6.022], [-6.022, 1.422, -6.022], [-8.029, 0.0, -6.022], [-10.037, -4.245, -6.022], [-4.015, -5.667, -6.022], [-6.022, -9.911, -6.022], [-4.015, 0.0, -6.022], [-6.022, -4.245, -6.022], [0.0, 0.0, -6.022], [-2.007, -4.245, -6.022], [-6.022, 2.833, -4.015], [-10.037, -2.833, -4.015], [-6.022, -8.5, -4.015], [-6.022, -2.833, -4.015], [-2.007, -2.833, -4.015], [-8.029, -7.089, -4.015], [-8.029, -1.422, -4.015], [-4.015, -7.089, -4.015], [-4.015, -1.422, -4.015], [-8.029, 4.245, -4.015], [-8.029, -5.667, -2.007], [-6.022, 1.422, -2.007], [-8.029, 0.0, -2.007], [-10.037, -4.245, -2.007], [-4.015, -5.667, -2.007], [-6.022, -9.911, -2.007], [-4.015, 0.0, -2.007], [-6.022, -4.245, -2.007], [0.0, 0.0, -2.007], [-2.007, -4.245, -2.007], [-6.022, 2.833, 0.0], [-10.037, -2.833, 0.0], [-6.022, -8.5, 0.0], [-6.022, -2.833, 0.0], [-2.007, -2.833, 0.0], [-8.029, -7.089, 0.0], [-8.029, -1.422, 0.0], [-4.015, -7.089, 0.0], [-4.015, -1.422, 0.0], [-8.029, 4.245, 0.0], [-8.029, -5.667, 2.007], [-6.022, 1.422, 2.007], [-8.029, 0.0, 2.007], [-10.037, -4.245, 2.007], [-4.015, -5.667, 2.007], [-6.022, -9.911, 2.007], [-4.015, 0.0, 2.007], [-6.022, -4.245, 2.007], [0.0, 0.0, 2.007], [-2.007, -4.245, 2.007], [-6.022, 2.833, 4.015], [-10.037, -2.833, 4.015], [-6.022, -8.5, 4.015], [-6.022, -2.833, 4.015], [-2.007, -2.833, 4.015], [-8.029, -7.089, 4.015], [-8.029, -1.422, 4.015], [-4.015, -7.089, 4.015], [-4.015, -1.422, 4.015], [-8.029, 4.245, 4.015], [-8.029, -5.667, 6.022], [-6.022, 1.422, 6.022], [-8.029, 0.0, 6.022], [-10.037, -4.245, 6.022], [-4.015, -5.667, 6.022], [-6.022, -9.911, 6.022], [-4.015, 0.0, 6.022], [-6.022, -4.245, 6.022], [0.0, 0.0, 6.022], [-2.007, -4.245, 6.022], [-8.038, -7.097, 8.002], [-4.02, -7.101, 8.018], [-8.017, 4.226, 8.015], [-4.021, -1.417, 8.063], [-8.044, -1.407, 8.078], [-6.03, -8.497, 8.005], [-6.029, -2.819, 8.019], [-2.018, -2.831, 8.027], [-10.033, -2.839, 8.047], [-6.024, 2.805, 8.041], [-8.007, -5.634, 9.964], [-8.003, 5.664, 10.002], [-4.027, -5.675, 10.012], [-1.998, 1.366, 9.959], [-4.022, -0.019, 10.11], [-8.088, -0.003, 10.133], [-6.01, -4.199, 10.039], [-2.058, -4.227, 10.048], [-6.045, 1.379, 10.059], [-10.011, -4.224, 10.092], [-7.98, -7.19, 11.842], [-8.072, 4.186, 11.952], [-4.002, -7.196, 11.971], [-5.995, -8.586, 11.938], [-6.038, -2.673, 11.989], [-6.035, 2.86, 11.995], [-2.087, -2.804, 12.05], [-9.981, -2.874, 12.187], [-4.04, -1.292, 12.259], [-8.046, -1.316, 12.263], [-7.96, -5.787, 13.768], [-4.094, -5.669, 13.815], [-6.08, -4.176, 13.857], [-1.929, 1.353, 13.951], [-2.062, -4.32, 13.992], [-10.073, -4.587, 14.033], [-8.146, 5.357, 14.081], [-6.021, 1.789, 14.2], [-4.069, 0.245, 14.349], [-7.926, 0.121, 14.41], [-5.69, -8.53, 15.843], [-7.52, -6.722, 16.01], [-2.899, -3.394, 16.057], [-6.025, 3.523, 16.053], [-4.938, -5.859, 16.119], [-0.733, -1.738, 16.089], [-5.72, -3.174, 16.118], [-9.302, -4.492, 16.369], [-7.032, -0.961, 16.614], [-4.424, -0.041, 16.878], [-3.596, -8.652, 17.078], [-9.245, -2.095, 17.168], [-4.261, -4.13, 18.083], [-6.624, -5.245, 18.111], [-9.007, -6.409, 18.104], [-1.718, -2.895, 18.184], [-6.94, -8.028, 18.199], [-7.401, 3.793, 18.214], [-7.76, 1.195, 18.223], [-2.154, -5.531, 18.331], [-5.343, 2.289, 18.391], [-4.577, -6.712, 18.564], [-1.396, -0.358, 18.59], [-11.024, -5.005, 18.726], [-6.24, -2.719, 18.786], [-3.777, -1.657, 18.936], [-8.585, -3.909, 19.072], [-8.226, -1.279, 19.379], [-10.613, -2.424, 19.475], [-4.962, -9.238, 19.431], [-3.424, 0.913, 19.375], [-5.824, -0.178, 19.259], [-5.353, -4.848, 20.428], [-7.731, -6.038, 20.408], [-6.126, 4.192, 20.427], [-8.556, 3.131, 20.449], [-2.933, -3.711, 20.426], [-7.606, 0.722, 20.922], [-10.012, -0.409, 20.973], [-4.394, -7.25, 21.041], [-6.82, -8.402, 20.937], [-5.207, 1.787, 20.968], [-6.628, -1.658, 21.484], [-9.032, -2.792, 21.538], [-11.445, -3.96, 21.514], [-1.798, 0.554, 21.463], [-4.206, -0.584, 21.471], [-6.209, -6.409, 22.594], [-8.597, -7.539, 22.58], [-6.992, 2.655, 22.599], [-9.399, 1.537, 22.601], [-3.786, -5.254, 22.603], [-5.839, -3.786, 22.882], [-8.24, -4.93, 22.894], [-10.639, -6.067, 22.9], [-1.008, -1.524, 22.892], [-3.416, -2.66, 22.903], [-7.431, 0.164, 23.545], [-9.846, -0.958, 23.576], [-4.227, -7.766, 23.597], [-6.627, -8.91, 23.545], [-5.02, 1.295, 23.562], [-7.797, -2.43, 23.884], [-10.203, -3.572, 23.883], [-4.585, -10.38, 23.875], [-2.975, -0.169, 23.879], [-5.389, -1.303, 23.864], [-5.046, -5.636, 24.93], [-7.45, -6.788, 24.938], [-5.834, 3.408, 24.947], [-8.24, 2.281, 24.948], [-2.624, -4.507, 24.945], [-5.988, -3.272, 25.487], [-8.398, -4.414, 25.487], [-10.805, -5.556, 25.483], [-1.17, -1.016, 25.489], [-3.582, -2.14, 25.49], [-6.942, -0.899, 26.043], [-9.343, -2.041, 26.043], [-3.729, -8.851, 26.029], [-2.134, 1.354, 26.03], [-4.537, 0.226, 26.044], [-6.604, -5.253, 27.091], [-9.009, -6.394, 27.104], [-7.405, 3.803, 27.11], [-1.778, -2.992, 27.097], [-4.189, -4.115, 27.098], [-4.546, -6.728, 27.354], [-6.968, -7.866, 27.409], [-5.356, 2.328, 27.431], [-7.759, 1.198, 27.437], [-2.133, -5.597, 27.401], [-6.152, -2.754, 28.084], [-8.562, -3.898, 28.084], [-10.978, -5.034, 28.062], [-1.34, -0.501, 28.091], [-3.744, -1.628, 28.092], [-8.192, -1.306, 28.43], [-10.607, -2.436, 28.381], [-5.006, -9.231, 28.354], [-3.388, 0.961, 28.415], [-5.788, -0.17, 28.429], [-5.376, -4.82, 29.48], [-7.758, -6.008, 29.457], [-6.148, 4.187, 29.466], [-8.564, 3.058, 29.471], [-2.949, -3.735, 29.464], [-7.579, 0.664, 30.041], [-10.021, -0.446, 29.97], [-4.413, -7.204, 29.888], [-6.779, -8.392, 30.016], [-5.168, 1.808, 30.041], [-6.617, -1.701, 30.64], [-9.025, -2.818, 30.601], [-11.442, -3.956, 30.512], [-1.85, 0.577, 30.578], [-4.229, -0.562, 30.644], [-6.198, -6.349, 31.524], [-8.574, -7.499, 31.588], [-7.0, 2.68, 31.564], [-9.411, 1.565, 31.519], [-3.808, -5.238, 31.56]]}, "structure_relaxed_in_r2scan": {"lattice_angstrom": [[-8.029, 5.667, 0.0], [-4.015, -11.333, 0.0], [-0.689, 1.352, 51.491]], "species": ["Ga", "Ga", "Ga", "Ga", "Ga", "Ga", "Ga", "Ga", "Ga", "Ga", "V", "V", "V", "V", "V", "Ga", "Ga", "Ga", "Ga", "Ga", "Ga", "Ga", "Ga", "Ga", "Ga", "Ga", "Ga", "Ga", "Ga", "Ga", "Ga", "Ga", "As", "As", "Ga", "Ga", "As", "As", "Ga", "As", "Ga", "Al", "As", "Al", "As", "As", "Al", "Al", "Al", "As", "As", "As", "As", "As", "As", "As", "Ga", "Ga", "Ga", "Ga", "Ga", "Al", "Al", "Al", "Al", "Al", "As", "As", "As", "As", "As", "Ga", "As", "Ga", "As", "Ga", "As", "Ga", "As", "Ga", "As", "Al", "Al", "Al", "Al", "Al", "As", "As", "As", "As", "As", "Ga", "As", "Ga", "As", "Ga", "As", "Ga", "As", "Ga", "As", "Al", "Al", "Al", "Al", "Al", "As", "As", "As", "As", "As", "Ga", "As", "Ga", "As", "Ga", "As", "Ga", "As", "Ga", "As", "Al", "Al", "Al", "Al", "Al", "As", "As", "As", "As", "As", "Ga", "As", "Ga", "As", "Ga", "As", "Ga", "As", "Ga", "As", "As", "As", "As", "As", "As", "Al", "Al", "Al", "Al", "Al", "Ga", "Ga", "Ga", "As", "Ga", "Ga", "As", "As", "As", "As", "As", "As", "As", "Al", "Al", "Al", "Al", "Al", "As", "As", "Ga", "Ga", "As", "As", "As", "As", "Ga", "As", "Ga", "Ga", "Ga", "Ga", "Ga", "Ga", "Ga", "Ga", "Ga", "Ga", "Ga", "Ga", "Ga", "Ga", "V", "V", "V", "V", "Ga", "V", "Ga", "Ga", "Ga", "Ga", "Ga", "Ga", "Ga", "Ga", "Ga", "V", "V", "V", "V", "V", "Ga", "Ga", "Ga", "Ga", "Ga", "Ga", "Ga", "Ga", "Ga", "Ga", "Ga", "Ga", "Ga", "Ga", "Ga", "V", "V", "V", "V", "V", "Ga", "Ga", "Ga", "Ga", "Ga", "Ga", "Ga", "Ga", "Ga", "Ga", "V", "V", "V", "V", "V", "Ga", "Ga", "Ga", "Ga", "Ga", "Ga", "Ga", "Ga", "Ga", "Ga", "Ga", "Ga", "Ga", "Ga", "Ga", "V", "V", "V", "V", "V", "Ga", "Ga", "Ga", "Ga", "Ga", "Ga", "Ga", "Ga", "Ga", "Ga", "V", "V", "V", "V", "V", "Ga", "Ga", "Ga", "Ga", "Ga", "Ga", "Ga", "Ga", "Ga", "Ga", "Ga", "Ga", "Ga", "Ga", "Ga", "V", "V", "V", "V", "V"], "cartesian_positions_angstrom": [[-5.933, 3.957, -19.528], [-7.518, -6.242, -19.344], [-8.329, 2.817, -19.382], [-2.698, -3.99, -19.337], [-5.139, -5.098, -19.299], [-3.526, -9.111, -19.156], [-9.158, -2.266, -18.919], [-4.34, -0.059, -18.829], [-1.952, 1.11, -18.788], [-6.737, -1.154, -18.816], [-7.937, 5.337, -18.706], [-9.557, -4.896, -18.55], [-2.26, -1.529, -18.462], [-4.7, -2.649, -18.427], [-7.14, -3.755, -18.391], [-4.243, -7.067, -17.64], [-5.061, 2.133, -17.608], [-7.602, 0.914, -17.564], [-6.738, -7.994, -17.513], [-10.026, -0.222, -17.519], [-10.179, -6.681, -16.892], [-11.604, -4.232, -16.708], [-7.761, -5.782, -16.63], [-1.951, -3.489, -16.509], [-9.078, -3.452, -16.406], [-3.87, -1.305, -16.363], [-0.756, -1.064, -16.345], [-5.793, -3.374, -16.228], [-7.795, -1.298, -16.228], [-6.854, 2.547, -15.831], [-4.977, -8.024, -15.453], [-4.01, 0.048, -14.288], [-10.013, -4.216, -14.122], [-2.106, -4.453, -14.178], [-0.144, 0.013, -14.137], [-7.963, -5.64, -14.135], [-2.034, 1.599, -13.989], [-5.914, -4.255, -13.973], [-4.138, -5.978, -14.083], [-6.07, 1.37, -13.904], [-8.017, -0.128, -13.993], [-2.039, -2.886, -12.18], [-3.95, -1.327, -12.155], [-10.052, -2.84, -12.049], [-8.062, 4.239, -12.111], [-8.029, -7.052, -12.09], [-5.924, -2.769, -12.038], [-6.026, 2.88, -12.001], [-6.034, -8.465, -11.928], [-8.019, -1.486, -11.984], [-4.008, -7.101, -11.912], [-1.996, -4.215, -10.085], [-10.056, -4.274, -10.058], [-5.999, -4.22, -10.046], [-6.014, 1.424, -10.026], [-2.012, 1.407, -9.984], [-8.019, -5.639, -10.074], [-4.003, -0.007, -10.065], [-8.05, 5.635, -10.064], [-8.03, 0.012, -10.03], [-3.992, -5.631, -9.98], [-10.038, -2.844, -8.044], [-2.004, -2.832, -8.044], [-6.023, -2.827, -8.029], [-6.009, 2.838, -8.025], [-6.021, -8.486, -8.01], [-8.021, -7.067, -8.051], [-4.015, -1.42, -8.043], [-8.025, 4.242, -8.034], [-8.036, -1.418, -8.028], [-4.006, -7.086, -8.008], [-8.029, -5.667, -6.022], [-6.022, 1.422, -6.022], [-8.029, 0.0, -6.022], [-10.037, -4.245, -6.022], [-4.015, -5.667, -6.022], [-6.022, -9.911, -6.022], [-4.015, 0.0, -6.022], [-6.022, -4.245, -6.022], [0.0, 0.0, -6.022], [-2.007, -4.245, -6.022], [-6.022, 2.833, -4.015], [-10.037, -2.833, -4.015], [-6.022, -8.5, -4.015], [-6.022, -2.833, -4.015], [-2.007, -2.833, -4.015], [-8.029, -7.089, -4.015], [-8.029, -1.422, -4.015], [-4.015, -7.089, -4.015], [-4.015, -1.422, -4.015], [-8.029, 4.245, -4.015], [-8.029, -5.667, -2.007], [-6.022, 1.422, -2.007], [-8.029, 0.0, -2.007], [-10.037, -4.245, -2.007], [-4.015, -5.667, -2.007], [-6.022, -9.911, -2.007], [-4.015, 0.0, -2.007], [-6.022, -4.245, -2.007], [0.0, 0.0, -2.007], [-2.007, -4.245, -2.007], [-6.022, 2.833, 0.0], [-10.037, -2.833, 0.0], [-6.022, -8.5, 0.0], [-6.022, -2.833, 0.0], [-2.007, -2.833, 0.0], [-8.029, -7.089, 0.0], [-8.029, -1.422, 0.0], [-4.015, -7.089, 0.0], [-4.015, -1.422, 0.0], [-8.029, 4.245, 0.0], [-8.029, -5.667, 2.007], [-6.022, 1.422, 2.007], [-8.029, 0.0, 2.007], [-10.037, -4.245, 2.007], [-4.015, -5.667, 2.007], [-6.022, -9.911, 2.007], [-4.015, 0.0, 2.007], [-6.022, -4.245, 2.007], [0.0, 0.0, 2.007], [-2.007, -4.245, 2.007], [-6.022, 2.833, 4.015], [-10.037, -2.833, 4.015], [-6.022, -8.5, 4.015], [-6.022, -2.833, 4.015], [-2.007, -2.833, 4.015], [-8.029, -7.089, 4.015], [-8.029, -1.422, 4.015], [-4.015, -7.089, 4.015], [-4.015, -1.422, 4.015], [-8.029, 4.245, 4.015], [-8.029, -5.667, 6.022], [-6.022, 1.422, 6.022], [-8.029, 0.0, 6.022], [-10.037, -4.245, 6.022], [-4.015, -5.667, 6.022], [-6.022, -9.911, 6.022], [-4.015, 0.0, 6.022], [-6.022, -4.245, 6.022], [0.0, 0.0, 6.022], [-2.007, -4.245, 6.022], [-8.036, -7.089, 8.001], [-4.019, -7.089, 8.019], [-8.017, 4.236, 8.015], [-4.019, -1.41, 8.057], [-8.04, -1.398, 8.077], [-6.026, -8.49, 8.005], [-6.026, -2.818, 8.024], [-2.016, -2.826, 8.029], [-10.031, -2.832, 8.05], [-6.024, 2.813, 8.044], [-8.01, -5.622, 9.962], [-8.001, 5.673, 10.003], [-4.028, -5.669, 10.021], [-1.996, 1.372, 9.953], [-4.018, -0.008, 10.104], [-8.088, 0.003, 10.142], [-6.013, -4.196, 10.044], [-2.059, -4.226, 10.043], [-6.044, 1.381, 10.056], [-10.013, -4.217, 10.093], [-7.978, -7.179, 11.827], [-8.071, 4.189, 11.936], [-3.998, -7.187, 11.974], [-5.995, -8.576, 11.932], [-6.042, -2.646, 11.984], [-6.029, 2.867, 11.993], [-2.088, -2.799, 12.042], [-9.972, -2.868, 12.192], [-4.037, -1.278, 12.246], [-8.053, -1.288, 12.275], [-7.929, -5.805, 13.783], [-4.099, -5.668, 13.835], [-6.081, -4.165, 13.835], [-1.934, 1.338, 13.927], [-2.07, -4.298, 13.986], [-10.077, -4.592, 14.018], [-8.158, 5.333, 14.081], [-6.025, 1.804, 14.205], [-4.071, 0.231, 14.369], [-7.922, 0.133, 14.484], [-5.697, -8.552, 15.817], [-7.492, -6.762, 16.005], [-2.936, -3.343, 16.031], [-6.011, 3.509, 16.051], [-4.916, -5.884, 16.131], [-0.72, -1.78, 16.066], [-5.794, -3.252, 16.118], [-9.283, -4.562, 16.343], [-7.02, -0.997, 16.678], [-4.457, -0.065, 16.901], [-3.637, -8.673, 17.1], [-9.196, -2.177, 17.148], [-4.233, -4.123, 18.078], [-6.636, -5.26, 18.108], [-9.015, -6.41, 18.101], [-1.714, -2.941, 18.165], [-6.929, -8.03, 18.186], [-7.386, 3.756, 18.215], [-7.746, 1.161, 18.216], [-2.144, -5.552, 18.347], [-5.324, 2.28, 18.394], [-4.582, -6.708, 18.557], [-1.388, -0.384, 18.601], [-11.017, -5.026, 18.759], [-6.212, -2.745, 18.823], [-3.756, -1.67, 18.933], [-8.581, -3.93, 19.074], [-8.204, -1.307, 19.375], [-10.611, -2.445, 19.442], [-4.982, -9.272, 19.42], [-3.395, 0.918, 19.361], [-5.812, -0.208, 19.262], [-5.356, -4.859, 20.424], [-7.742, -6.038, 20.405], [-6.136, 4.175, 20.424], [-8.592, 3.14, 20.449], [-2.945, -3.734, 20.424], [-7.602, 0.732, 20.902], [-9.99, -0.424, 20.977], [-4.388, -7.254, 21.032], [-6.811, -8.395, 20.943], [-5.197, 1.791, 20.958], [-6.628, -1.656, 21.48], [-9.03, -2.806, 21.523], [-11.452, -3.962, 21.501], [-1.79, 0.56, 21.459], [-4.202, -0.565, 21.456], [-6.192, -6.38, 22.584], [-8.591, -7.518, 22.566], [-6.985, 2.68, 22.586], [-9.383, 1.561, 22.577], [-3.773, -5.239, 22.584], [-5.818, -3.783, 22.892], [-8.222, -4.919, 22.891], [-10.624, -6.063, 22.916], [-0.989, -1.521, 22.91], [-3.401, -2.656, 22.897], [-7.418, 0.184, 23.55], [-9.833, -0.942, 23.587], [-4.214, -7.749, 23.6], [-6.617, -8.889, 23.563], [-5.006, 1.315, 23.567], [-7.782, -2.418, 23.853], [-10.198, -3.57, 23.849], [-4.571, -10.368, 23.862], [-2.956, -0.163, 23.848], [-5.369, -1.295, 23.826], [-5.021, -5.636, 24.937], [-7.426, -6.789, 24.947], [-5.808, 3.396, 24.958], [-8.213, 2.272, 24.956], [-2.598, -4.513, 24.948], [-5.99, -3.265, 25.484], [-8.397, -4.408, 25.482], [-10.802, -5.555, 25.489], [-1.171, -1.013, 25.492], [-3.583, -2.139, 25.48], [-6.973, -0.893, 26.02], [-9.376, -2.036, 26.021], [-3.755, -8.854, 26.018], [-2.165, 1.357, 26.021], [-4.571, 0.233, 26.022], [-6.607, -5.256, 27.106], [-9.008, -6.399, 27.117], [-7.411, 3.805, 27.133], [-1.785, -2.997, 27.105], [-4.198, -4.118, 27.114], [-4.55, -6.737, 27.34], [-6.97, -7.874, 27.405], [-5.361, 2.316, 27.414], [-7.764, 1.184, 27.41], [-2.141, -5.612, 27.383], [-6.162, -2.763, 28.069], [-8.572, -3.904, 28.073], [-10.983, -5.035, 28.067], [-1.35, -0.502, 28.081], [-3.758, -1.632, 28.065], [-8.187, -1.326, 28.442], [-10.606, -2.447, 28.385], [-5.004, -9.237, 28.36], [-3.389, 0.939, 28.425], [-5.789, -0.19, 28.443], [-5.385, -4.819, 29.48], [-7.775, -6.008, 29.466], [-6.16, 4.186, 29.466], [-8.576, 3.06, 29.465], [-2.958, -3.732, 29.455], [-7.588, 0.678, 30.031], [-10.013, -0.436, 29.976], [-4.409, -7.189, 29.887], [-6.78, -8.384, 30.026], [-5.177, 1.818, 30.038], [-6.622, -1.69, 30.63], [-9.026, -2.803, 30.6], [-11.452, -3.946, 30.507], [-1.845, 0.581, 30.561], [-4.243, -0.54, 30.642], [-6.192, -6.309, 31.546], [-8.586, -7.467, 31.587], [-7.015, 2.714, 31.568], [-9.42, 1.612, 31.506], [-3.781, -5.193, 31.557]]}}, {"contact_face": "(110)", "contact_strains_percent": [6.7, -4.4], "area_angstrom2": 68.3, "formula": "Al21As39Ga78V24", "electron_barrier_eV": 0.83, "hole_barrier_eV": 0.9, "interface_energy_J_per_m2": 1.04, "k_mesh": [6, 2, 1], "largest_force_eV_per_angstrom": 0.108, "relaxation_settled": true, "thickest_mixed_layer_angstrom": 0.0, "contact_atoms": 84, "contact_atoms_over_3.6_angstrom_from_the_semiconductors": 64, "structure_from_the_learned_potential": {"lattice_angstrom": [[0.0, 5.667, 0.0], [-12.044, 0.0, 0.0], [4.003, -0.014, 45.246]], "species": ["Ga", "Ga", "Ga", "Ga", "V", "V", "V", "V", "Ga", "Ga", "Ga", "Ga", "Ga", "Ga", "V", "Ga", "Ga", "V", "Al", "Al", "As", "Al", "As", "As", "As", "As", "As", "Ga", "Ga", "Ga", "Al", "Al", "Al", "As", "As", "As", "Ga", "As", "Ga", "As", "Ga", "As", "Al", "Al", "Al", "As", "As", "As", "Ga", "As", "Ga", "As", "Ga", "As", "Al", "Al", "Al", "As", "As", "As", "Ga", "As", "Ga", "As", "Ga", "As", "Al", "Al", "Al", "As", "As", "As", "Ga", "As", "Ga", "As", "Ga", "As", "As", "As", "As", "Al", "Al", "Al", "Ga", "Ga", "Ga", "As", "As", "As", "As", "As", "Al", "As", "Al", "Al", "V", "Ga", "Ga", "V", "Ga", "Ga", "Ga", "Ga", "Ga", "Ga", "V", "V", "V", "V", "Ga", "Ga", "Ga", "Ga", "Ga", "Ga", "Ga", "Ga", "Ga", "Ga", "Ga", "Ga", "V", "V", "V", "V", "Ga", "Ga", "Ga", "Ga", "Ga", "Ga", "Ga", "Ga", "V", "V", "Ga", "Ga", "Ga", "Ga", "V", "V", "Ga", "Ga", "Ga", "Ga", "Ga", "Ga", "Ga", "Ga", "V", "V", "V", "V", "Ga", "Ga", "Ga", "Ga", "Ga", "Ga", "Ga", "Ga"], "cartesian_positions_angstrom": [[-10.025, 1.916, -16.374], [-4.003, 4.744, -16.406], [-4.007, 1.88, -16.351], [-10.027, 4.685, -16.327], [-0.168, 3.31, -16.398], [-7.84, 3.313, -16.398], [-0.159, 0.502, -16.384], [-7.85, 0.5, -16.387], [-1.864, 4.735, -14.934], [-6.144, 4.732, -14.933], [-1.891, 1.886, -14.796], [-6.117, 1.879, -14.789], [-11.428, 1.934, -14.172], [-8.617, 1.94, -14.168], [-4.003, 3.338, -14.167], [-11.361, 4.925, -14.135], [-8.692, 4.935, -14.133], [-4.003, 0.35, -14.136], [-2.096, 2.766, -12.213], [-5.926, 2.771, -12.215], [-4.008, 4.508, -12.055], [-10.032, 2.7, -12.011], [-0.026, 4.128, -11.934], [-7.992, 4.131, -11.933], [-2.021, 1.454, -10.103], [-6.0, 1.458, -10.104], [-10.033, 1.337, -10.013], [-0.033, 5.661, -10.026], [-7.989, 5.665, -10.026], [-4.013, 5.733, -9.912], [-10.036, 2.824, -8.04], [-1.995, 2.824, -8.042], [-6.031, 2.824, -8.042], [-0.005, 4.238, -8.025], [-8.022, 4.238, -8.026], [-4.013, 4.218, -8.009], [-8.029, 0.0, -6.022], [-10.037, 1.422, -6.022], [-4.015, 0.0, -6.022], [-6.022, 1.422, -6.022], [0.0, 0.0, -6.022], [-2.007, 1.422, -6.022], [-10.037, 2.833, -4.015], [-6.022, 2.833, -4.015], [-2.007, 2.833, -4.015], [-8.029, 4.245, -4.015], [-4.015, 4.245, -4.015], [0.0, 4.245, -4.015], [-8.029, 0.0, -2.007], [-10.037, 1.422, -2.007], [-4.015, 0.0, -2.007], [-6.022, 1.422, -2.007], [0.0, 0.0, -2.007], [-2.007, 1.422, -2.007], [-10.037, 2.833, 0.0], [-6.022, 2.833, 0.0], [-2.007, 2.833, 0.0], [-8.029, 4.245, 0.0], [-4.015, 4.245, 0.0], [0.0, 4.245, 0.0], [-8.029, 0.0, 2.007], [-10.037, 1.422, 2.007], [-4.015, 0.0, 2.007], [-6.022, 1.422, 2.007], [0.0, 0.0, 2.007], [-2.007, 1.422, 2.007], [-10.037, 2.833, 4.015], [-6.022, 2.833, 4.015], [-2.007, 2.833, 4.015], [-8.029, 4.245, 4.015], [-4.015, 4.245, 4.015], [0.0, 4.245, 4.015], [-8.029, 0.0, 6.022], [-10.037, 1.422, 6.022], [-4.015, 0.0, 6.022], [-6.022, 1.422, 6.022], [0.0, 0.0, 6.022], [-2.007, 1.422, 6.022], [-0.004, 4.218, 8.009], [-8.04, 4.236, 8.023], [-4.012, 4.236, 8.023], [-2.021, 2.824, 8.042], [-10.03, 2.823, 8.042], [-6.026, 2.824, 8.039], [-0.005, 5.732, 9.912], [-3.982, 5.662, 10.022], [-8.069, 5.66, 10.024], [-6.026, 1.335, 10.012], [-10.057, 1.452, 10.104], [-1.994, 1.454, 10.103], [-3.989, 4.13, 11.933], [-8.07, 4.128, 11.933], [-6.028, 2.701, 12.009], [-12.048, 4.507, 12.053], [-1.925, 2.766, 12.213], [-10.138, 2.765, 12.213], [-12.049, 0.354, 14.131], [-7.358, 4.941, 14.126], [-4.696, 4.937, 14.129], [-0.007, 3.348, 14.161], [-4.62, 1.944, 14.167], [-7.428, 1.947, 14.169], [-2.116, 1.878, 14.784], [-9.936, 1.881, 14.784], [-2.148, 4.735, 14.924], [-9.91, 4.733, 14.931], [-3.851, 0.496, 16.381], [-8.207, 0.501, 16.381], [-3.842, 3.306, 16.392], [-8.213, 3.307, 16.392], [-6.03, 4.682, 16.321], [-0.006, 1.883, 16.345], [-0.008, 4.744, 16.4], [-6.027, 1.91, 16.371], [-2.136, 1.902, 17.814], [-2.144, 4.736, 17.829], [-9.919, 1.908, 17.814], [-9.911, 4.741, 17.828], [-7.411, 1.907, 18.588], [-7.416, 4.743, 18.59], [-4.643, 1.911, 18.588], [-4.639, 4.747, 18.589], [-0.005, 0.505, 18.613], [-0.005, 3.306, 18.611], [-6.026, 0.486, 20.378], [-6.027, 3.329, 20.381], [-10.657, 1.902, 20.404], [-10.658, 4.733, 20.395], [-1.391, 1.908, 20.405], [-1.389, 4.74, 20.395], [-3.888, 1.904, 21.171], [-3.886, 4.738, 21.174], [-8.164, 1.906, 21.173], [-8.166, 4.739, 21.176], [-2.166, 0.486, 22.619], [-2.166, 3.322, 22.619], [-0.005, 1.903, 22.62], [-0.005, 4.737, 22.62], [-6.026, 1.908, 22.62], [-6.025, 4.743, 22.62], [-9.887, 0.485, 22.622], [-9.887, 3.32, 22.622], [-8.163, 1.901, 24.068], [-8.165, 4.735, 24.065], [-3.887, 1.906, 24.068], [-3.885, 4.74, 24.065], [-1.392, 1.894, 24.836], [-1.391, 4.726, 24.846], [-10.658, 1.9, 24.836], [-10.66, 4.732, 24.845], [-6.025, 0.482, 24.862], [-6.025, 3.324, 24.859], [-0.002, 0.495, 26.628], [-0.002, 3.295, 26.631], [-4.639, 1.9, 26.652], [-4.634, 4.736, 26.65], [-7.405, 1.904, 26.653], [-7.408, 4.741, 26.652], [-9.915, 1.892, 27.426], [-9.905, 4.725, 27.41], [-2.133, 1.894, 27.427], [-2.14, 4.728, 27.412]]}, "structure_relaxed_in_r2scan": {"lattice_angstrom": [[0.0, 5.667, 0.0], [-12.044, 0.0, 0.0], [3.994, -0.002, 45.261]], "species": ["Ga", "Ga", "Ga", "Ga", "V", "V", "V", "V", "Ga", "Ga", "Ga", "Ga", "Ga", "Ga", "V", "Ga", "Ga", "V", "Al", "Al", "As", "Al", "As", "As", "As", "As", "As", "Ga", "Ga", "Ga", "Al", "Al", "Al", "As", "As", "As", "Ga", "As", "Ga", "As", "Ga", "As", "Al", "Al", "Al", "As", "As", "As", "Ga", "As", "Ga", "As", "Ga", "As", "Al", "Al", "Al", "As", "As", "As", "Ga", "As", "Ga", "As", "Ga", "As", "Al", "Al", "Al", "As", "As", "As", "Ga", "As", "Ga", "As", "Ga", "As", "As", "As", "As", "Al", "Al", "Al", "Ga", "Ga", "Ga", "As", "As", "As", "As", "As", "Al", "As", "Al", "Al", "V", "Ga", "Ga", "V", "Ga", "Ga", "Ga", "Ga", "Ga", "Ga", "V", "V", "V", "V", "Ga", "Ga", "Ga", "Ga", "Ga", "Ga", "Ga", "Ga", "Ga", "Ga", "Ga", "Ga", "V", "V", "V", "V", "Ga", "Ga", "Ga", "Ga", "Ga", "Ga", "Ga", "Ga", "V", "V", "Ga", "Ga", "Ga", "Ga", "V", "V", "Ga", "Ga", "Ga", "Ga", "Ga", "Ga", "Ga", "Ga", "V", "V", "V", "V", "Ga", "Ga", "Ga", "Ga", "Ga", "Ga", "Ga", "Ga"], "cartesian_positions_angstrom": [[-10.019, 1.906, -16.33], [-3.998, 4.728, -16.382], [-3.998, 1.892, -16.342], [-10.02, 4.664, -16.274], [-0.175, 3.283, -16.364], [-7.822, 3.282, -16.365], [-0.164, 0.506, -16.397], [-7.832, 0.505, -16.398], [-1.875, 4.743, -14.903], [-6.122, 4.744, -14.904], [-1.878, 1.882, -14.777], [-6.119, 1.879, -14.777], [-11.447, 1.881, -14.174], [-8.589, 1.881, -14.17], [-4.0, 3.279, -14.145], [-11.408, 4.929, -14.136], [-8.632, 4.933, -14.135], [-3.998, 0.416, -14.088], [-2.11, 2.77, -12.206], [-5.9, 2.769, -12.211], [-4.003, 4.557, -12.06], [-10.025, 2.676, -12.06], [-0.016, 4.116, -11.926], [-7.991, 4.117, -11.925], [-2.021, 1.461, -10.088], [-5.994, 1.464, -10.09], [-10.029, 1.35, -10.022], [-0.025, 5.673, -10.037], [-7.988, 5.674, -10.036], [-4.008, 5.733, -9.889], [-10.033, 2.83, -8.051], [-1.988, 2.831, -8.041], [-6.034, 2.832, -8.041], [-0.001, 4.251, -8.028], [-8.021, 4.251, -8.028], [-4.011, 4.219, -7.996], [-8.029, 0.0, -6.022], [-10.037, 1.422, -6.022], [-4.015, 0.0, -6.022], [-6.022, 1.422, -6.022], [0.0, 0.0, -6.022], [-2.007, 1.422, -6.022], [-10.037, 2.833, -4.015], [-6.022, 2.833, -4.015], [-2.007, 2.833, -4.015], [-8.029, 4.245, -4.015], [-4.015, 4.245, -4.015], [0.0, 4.245, -4.015], [-8.029, 0.0, -2.007], [-10.037, 1.422, -2.007], [-4.015, 0.0, -2.007], [-6.022, 1.422, -2.007], [0.0, 0.0, -2.007], [-2.007, 1.422, -2.007], [-10.037, 2.833, 0.0], [-6.022, 2.833, 0.0], [-2.007, 2.833, 0.0], [-8.029, 4.245, 0.0], [-4.015, 4.245, 0.0], [0.0, 4.245, 0.0], [-8.029, 0.0, 2.007], [-10.037, 1.422, 2.007], [-4.015, 0.0, 2.007], [-6.022, 1.422, 2.007], [0.0, 0.0, 2.007], [-2.007, 1.422, 2.007], [-10.037, 2.833, 4.015], [-6.022, 2.833, 4.015], [-2.007, 2.833, 4.015], [-8.029, 4.245, 4.015], [-4.015, 4.245, 4.015], [0.0, 4.245, 4.015], [-8.029, 0.0, 6.022], [-10.037, 1.422, 6.022], [-4.015, 0.0, 6.022], [-6.022, 1.422, 6.022], [0.0, 0.0, 6.022], [-2.007, 1.422, 6.022], [-0.002, 4.218, 7.994], [-8.037, 4.25, 8.026], [-4.011, 4.25, 8.026], [-2.025, 2.831, 8.04], [-10.024, 2.831, 8.04], [-6.024, 2.83, 8.049], [-0.004, 5.733, 9.887], [-3.985, 5.674, 10.033], [-8.066, 5.673, 10.033], [-6.025, 1.349, 10.019], [-10.061, 1.461, 10.085], [-1.99, 1.462, 10.086], [-3.992, 4.116, 11.92], [-8.062, 4.114, 11.921], [-6.026, 2.676, 12.053], [-12.048, 4.557, 12.056], [-1.9, 2.766, 12.206], [-10.156, 2.767, 12.204], [-12.049, 0.42, 14.08], [-7.416, 4.934, 14.128], [-4.637, 4.934, 14.128], [-0.005, 3.282, 14.14], [-4.597, 1.882, 14.166], [-7.454, 1.883, 14.168], [-2.126, 1.88, 14.772], [-9.927, 1.882, 14.772], [-2.127, 4.745, 14.898], [-9.927, 4.746, 14.898], [-3.839, 0.504, 16.391], [-8.214, 0.505, 16.39], [-3.828, 3.282, 16.358], [-8.225, 3.282, 16.357], [-6.026, 4.662, 16.265], [-0.005, 1.894, 16.335], [-0.005, 4.73, 16.375], [-6.026, 1.906, 16.324], [-2.142, 1.897, 17.843], [-2.14, 4.734, 17.819], [-9.912, 1.897, 17.842], [-9.913, 4.734, 17.818], [-7.404, 1.909, 18.578], [-7.418, 4.744, 18.565], [-4.649, 1.91, 18.578], [-4.636, 4.744, 18.565], [-0.004, 0.511, 18.611], [-0.004, 3.299, 18.611], [-6.026, 0.481, 20.366], [-6.026, 3.334, 20.36], [-10.652, 1.901, 20.401], [-10.655, 4.737, 20.384], [-1.4, 1.901, 20.401], [-1.397, 4.736, 20.384], [-3.884, 1.902, 21.148], [-3.882, 4.737, 21.147], [-8.167, 1.902, 21.149], [-8.17, 4.738, 21.147], [-2.182, 0.478, 22.626], [-2.184, 3.321, 22.626], [-0.004, 1.902, 22.626], [-0.004, 4.732, 22.625], [-6.025, 1.911, 22.625], [-6.026, 4.738, 22.625], [-9.87, 0.479, 22.625], [-9.867, 3.321, 22.625], [-8.167, 1.902, 24.102], [-8.169, 4.737, 24.104], [-3.884, 1.902, 24.102], [-3.882, 4.737, 24.103], [-1.4, 1.899, 24.851], [-1.396, 4.735, 24.867], [-10.652, 1.899, 24.851], [-10.654, 4.735, 24.867], [-6.026, 0.479, 24.885], [-6.026, 3.331, 24.892], [-0.003, 0.508, 26.642], [-0.003, 3.297, 26.642], [-4.648, 1.906, 26.674], [-4.634, 4.74, 26.686], [-7.402, 1.907, 26.674], [-7.417, 4.741, 26.687], [-9.91, 1.894, 27.41], [-9.912, 4.731, 27.434], [-2.14, 1.893, 27.41], [-2.139, 4.73, 27.434]]}}], "notes_on_the_results": {"notes": ["the search could add or remove atoms at the chemical potentials given, as if from a reservoir, and the interface energy includes what that gained; had the two crystals been their only source, with pure elements left over or the alloy's proportions shifted, the same cells would give 1.21 J/m², or less if those elements reacted in turn"]}, "run_times": ["structure search with the learned potential PET-MAD, 2 runs (162 to 303 atoms): 541 to 1,919 s each on 16 vCPUs (AMD EPYC, Intel Xeon).", "r²SCAN relaxation in our DFT code (303 atoms): 409 s on 60 vCPUs (AMD EPYC).", "r²SCAN single point in our DFT code (303 atoms): 1,225 s on 60 vCPUs (AMD EPYC).", "r²SCAN relaxation in our DFT code (162 atoms): 257 s on 16 vCPUs (Intel Xeon).", "r²SCAN single point in our DFT code (162 atoms): 117 s on 60 vCPUs (AMD EPYC)."]}